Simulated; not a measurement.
{"formula": "La2Pd3Ga4Ge", "space_group": "P-4m2", "property": "electric field gradients and quadrupole couplings", "method": {"name": "r²SCAN", "program": "our DFT code", "known_error": "In our tests on 74 crystals, 83 quadrupole couplings of various elements lay typically 10% from the measured ones, and within 25% four times in five, though small ones can be far off."}, "notes": ["The gradients are for atoms at rest. Vzz is the tensor's principal value of largest size. A coupling is the size of eQVzz/h, for the isotope's tabulated quadrupole moment Q (Stone, IAEA, INDC(NDS)-0833, 2021). A site's number counts its element's sites in the structure's order."], "caution": "Some of these results are doubtful; see the notes after them.", "structure": {"cell": {"a": 4.373, "c": 10.339}, "sites": [["La", "2g", 0, 0.5, 0.2525], ["Pd", "1a", 0, 0, 0], ["Pd", "2g", 0, 0.5, 0.6249], ["Ga", "1c", 0.5, 0.5, 0.5], ["Ga", "1d", 0, 0, 0.5], ["Ga", "2g", 0, 0.5, 0.8633], ["Ge", "1b", 0.5, 0.5, 0]], "relaxed_in": "r²SCAN", "starting_structure": "a calculated one from the Alexandria database"}, "values": {"sites": {"La": {"Vzz_1e21_V_per_m2": 5.85, "asymmetry": 0.96, "isotope": "139La", "quadrupole_coupling_size_MHz": 29.1, "highest_NQR_line_MHz": 5.63}, "Pd1": {"Vzz_1e21_V_per_m2": -2.77, "asymmetry": 0.0, "isotope": "105Pd", "quadrupole_coupling_size_MHz": 44.2, "highest_NQR_line_MHz": 13.3}, "Pd2": {"Vzz_1e21_V_per_m2": -1.01, "asymmetry": 0.76, "isotope": "105Pd", "quadrupole_coupling_size_MHz": 16.1, "highest_NQR_line_MHz": 4.42}, "Ga1": {"Vzz_1e21_V_per_m2": -2.65, "asymmetry": 0.0, "Vzz_axis": "along c", "isotope": "69Ga", "quadrupole_coupling_size_MHz": 11.0, "highest_NQR_line_MHz": 5.49}, "Ga2": {"Vzz_1e21_V_per_m2": -1.41, "asymmetry": 0.0, "Vzz_axis": "along c", "isotope": "69Ga", "quadrupole_coupling_size_MHz": 5.83, "highest_NQR_line_MHz": 2.92}, "Ga3": {"Vzz_1e21_V_per_m2": 4.44, "asymmetry": 0.07, "Vzz_axis": "at right angles to c", "isotope": "69Ga", "quadrupole_coupling_size_MHz": 18.3, "highest_NQR_line_MHz": 9.18}, "Ge": {"Vzz_1e21_V_per_m2": -10.2, "asymmetry": 0.0, "isotope": "73Ge", "quadrupole_coupling_size_MHz": 48.5, "highest_NQR_line_MHz": 8.08}}}, "ground_state": {"method": "r²SCAN", "program": "our DFT code", "energy_above_hull_meV_per_atom": 47, "magnetic_order": "none"}, "notes_on_the_results": {"notes": ["By Löwdin's projections, Ga1's p orbital along the axis of Vzz holds 0.80 electrons, and the two across it 0.71 each on average; Ga2's p orbital along the axis of Vzz holds 0.77 electrons, and the two across it 0.72 each on average; Ga3's p orbital along the axis of Vzz holds 0.67 electrons, and the two across it 0.79 each on average. These counts move charge from anions to cations, so they compare only between sites with like neighbours, and to about 0.03 electron. In our tests an imbalance of under 0.2 electron followed the gradient poorly.", "The gradient at Pd1 and Pd2 is what is left of large parts that cancel. In our repeats of gradients over 0.3 × 10²¹ V/m² that passed our other checks, our DFT code's and VASP's sizes differed by over a quarter at 3 of 36 sites of Pd and 12 of 55 of Pt.", "At La, Pd1, Pd2 and Ge, a coarser mesh of k-points may change the gradient by up to a quarter, or by 0.04 × 10²¹ V/m² where it is small.", "Where the asymmetry is near 1, Vzz's sign and axis say little."]}, "run_times": {"this_property": ["Our DFT code, r²SCAN single point with electric field gradients, 2 runs (10 atoms): 17 s (968 k-points) and 28 s (1,960 k-points) on 16 vCPUs (AMD EPYC).", "Our DFT code, r²SCAN single point (10 atoms, 432 k-points): 42 s on 4 vCPUs (AMD EPYC).", "Together these used 15 vCPU-minutes."]}}